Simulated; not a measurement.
{"formula": "CeHf3O8", "space_group": "P1", "property": "Pockels effect", "method": {"name": "r²SCAN perturbation theory for χ⁽²⁾, the Raman tensors, the Born charges and the vibrations at Γ, in a clamped cell at 0 K and at low optical frequency", "program": "The DFT code, with our own scripts for combining those by Veithen, Gonze and Ghosez's formula", "known_error": "In our tests on ten bulk crystals with gaps over 1.5 eV in r²SCAN, a main entry was typically 16% from the measured one and 0.6 to 1.3 times it, but three or four times off against films of AlN and GaN, and other entries were rougher."}, "notes": ["r is in Voigt's notation, with x along a and y in the plane of a and b. Symmetry gives the entries that aren't listed, and all change sign in the inverted crystal.", "Each largest value is over all polarisations of the light and directions of the field. The field's sense, which isn't given, is the one that makes r positive, and its parts' signs follow that.", "A field E changes the refractive index n by −n³rE/2.", "The electrons' and the ions' parts are given for the six largest entries only.", "The values leave out spin–orbit coupling.", "The remaining notes are on the crystal's structure and ground state.", "The gap in r²SCAN is typically 20 to 30% too narrow, by our tests.", "With spin–orbit coupling a gap in r²SCAN is usually too narrow, so it needn't be nearer the real one than the gap without."], "caution": "Some of these results are doubtful; see the notes after them.", "structure": {"cell": {"a": 5.154, "b": 5.175, "c": 5.311, "alpha": 91.42, "beta": 90.39, "gamma": 91.58}, "sites": [["Ce", "1a", 0, 0, 0], ["Hf", "1a", 0.0246, 0.5139, 0.4563], ["Hf", "1a", 0.4815, 0.5132, 0.9538], ["Hf", "1a", 0.4838, 0.0194, 0.513], ["O", "1a", 0.2192, 0.2694, 0.705], ["O", "1a", 0.244, 0.7559, 0.74], ["O", "1a", 0.2951, 0.7592, 0.2535], ["O", "1a", 0.2996, 0.2706, 0.2233], ["O", "1a", 0.6626, 0.1782, 0.8456], ["O", "1a", 0.7218, 0.6904, 0.6495], ["O", "1a", 0.8116, 0.6293, 0.1434], ["O", "1a", 0.8166, 0.1615, 0.365]], "relaxed_in": "r²SCAN", "starting_structure": "an ordered model of a disordered alloy, made by putting other elements into a structure from the Materials Project or the Crystallography Open Database and relaxing it with the learned potential PET-OMat"}, "values": {"largest_r_pm_per_V": 7.0, "largest_n3r_pm_per_V": 86.3, "largest_n3r_over_the_permittivity_along_the_field_pm_per_V": 2.72, "of_the_largest_r": {"light_polarised": "at θ = 6° from z and φ = −38° from x", "field": "at θ = 66° from z and φ = −77° from x", "electrons_part_pm_per_V": 0.8, "ions_part_pm_per_V": 6.21, "clamped_permittivity_along_the_field": 31.8, "vibrations_that_give_most": [{"frequency_cm-1": 91, "part_pm_per_V": 1.7, "kinetic_energy": "43% on O, 34% on Hf and 23% on Ce"}, {"frequency_cm-1": 222, "part_pm_per_V": 1.62, "kinetic_energy": "70% on O and 23% on Hf"}, {"frequency_cm-1": 107, "part_pm_per_V": 1.01, "kinetic_energy": "80% on Hf and 13% on Ce"}]}, "r_pm_per_V": {"r32": -6.35, "r22": 5.6, "r12": -3.55, "r11": -3.07, "r33": 2.49, "r43": -2.29, "r61": -2.24, "r13": 2.05, "r31": 1.3, "r51": 1.24, "r62": 1.02, "r21": -0.93, "r53": 0.56, "r41": 0.44, "r63": 0.37, "r52": 0.28, "r42": -0.14, "r23": 0.06}, "electrons_parts_pm_per_V": {"r32": -0.77, "r22": 1.61, "r12": -0.55, "r11": -1.12, "r33": 0.1, "r43": -0.77}, "ions_parts_pm_per_V": {"r32": -5.58, "r22": 4.0, "r12": -3.0, "r11": -1.95, "r33": 2.39, "r43": -1.52}, "refractive_indices_for_light_polarised": {"at θ = 75° from z and φ = −115° from x": 2.291, "at θ = 18° from z and φ = 98° from x": 2.308, "at θ = 80° from z and φ = −23° from x": 2.344}}, "ground_state": {"method": "r²SCAN", "program": "dft", "energy_above_hull_meV_per_atom": 56, "magnetic_order": "none"}, "notes_on_the_results": {"notes": ["The electrons' response keeps r²SCAN's own gap, which is about 2.2 eV on its k-mesh, though a mesh can miss the band edges. The cell is clamped, as above its acoustic resonances, so the part that a piezoelectric strain adds is left out.", "The product n³r is largest for about the same light and field as r.", "The ratio of n³r to the clamped permittivity along the field is largest for about the same light and field as r.", "The k-points, the basis and the real-space grids leave an error of up to about 5% of the largest entry of χ⁽²⁾ or of the Raman tensors. That is the program's own bound, whose part from the k-points was 2 to 25 times the true error in our tests."]}, "run_times": {"this_property": ["r²SCAN DFPT Raman tensors and χ⁽²⁾ with their ground state (12 atoms, 5×5×5 k-mesh, 6×6×6 k-mesh for the field's response in a reduced basis): 36 min on 16 vCPUs (AMD EPYC).", "r²SCAN DFPT Γ-point phonons, permittivity and Born charges with their ground state (12 atoms, 108 k-points, 144-point k-mesh for the field's response in a reduced basis): 17 min on 16 vCPUs (AMD EPYC).", "Together these used 14 vCPU-hours."]}}